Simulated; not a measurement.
{"series": "Ions by the loss of Br from BMeₙBr, in the gas", "what_changes": "the number of Me ligands, n", "about": "These values are gathered from the members' own records, and the series may have further members that aren't given here. A pair of members is compared in the methods that have both. The methods disagree on it if two put it in opposite orders, each by more than any stated margin, and it's otherwise too close to tell if one is within that margin. Signs are counted likewise. A percentage is null where the mean size is within the margin. Agreement between methods doesn't show that they're right.", "quantities": [{"quantity": "the threshold at 0 K of dissociative attachment, with the electron on what is lost, in eV", "methods_and_checks": ["A threshold is the least energy that an electron has to bring for the parts at rest, with no barrier or resonance calculated, and a negative one means that the step gives out energy. Single points in PySCF, in a triple-zeta basis with diffuse functions (quadruple zeta for CCSD(T)), on ωB97X-D3(BJ) structures, with a shared spin–orbit shift and, unless the value is vertical, zero-point energy. A member may never have been made. Each ion has the lowest form that any start reached. Other isomers weren't searched for, and may lie lower. Thresholds of attachment aren't checked against measurements."], "members": [{"member": "e⁻ + BBr → B + Br⁻", "ωB97M-V": 1.14, "PBE0-D3(BJ)": 1.15, "r²SCAN-D4": 1.12, "B2GP-PLYP-D3(BJ)": 1.03, "CCSD(T)": 1.06}, {"member": "e⁻ + BMeBr → BMe + Br⁻", "ωB97M-V": -0.11, "PBE0-D3(BJ)": 0.34, "r²SCAN-D4": 0.44, "B2GP-PLYP-D3(BJ)": 0.11, "CCSD(T)": -0.12}, {"member": "e⁻ + BMe2Br → BMe2 + Br⁻", "ωB97M-V": 1.33, "PBE0-D3(BJ)": 1.25, "r²SCAN-D4": 1.14, "B2GP-PLYP-D3(BJ)": 1.27, "CCSD(T)": 1.28}], "agreement": {"margin": 0.05, "all methods": {"on_each_member's_sign": {"agree": 2, "disagree": 1}, "on_each_pair's_order": {"agree": 2, "disagree": 0, "too_close_to_tell": 1}}, "PBE0-D3(BJ) against ωB97M-V": {"on_each_member's_sign": {"agree": 2, "disagree": 1}, "on_each_pair's_order": {"agree": 3, "disagree": 0}, "mean_difference": 0.127, "mean_absolute_difference_as_percent_of_the_mean_size": 20.9, "mean_absolute_difference_in_changes_between_members_as_percent_of_their_mean_size": 36.8}, "r²SCAN-D4 against ωB97M-V": {"on_each_member's_sign": {"agree": 2, "disagree": 1}, "on_each_pair's_order": {"agree": 2, "disagree": 0, "too_close_to_tell": 1}, "mean_difference": 0.113, "mean_absolute_difference_as_percent_of_the_mean_size": 29.5, "mean_absolute_difference_in_changes_between_members_as_percent_of_their_mean_size": 51.4}, "B2GP-PLYP-D3(BJ) against ωB97M-V": {"on_each_member's_sign": {"agree": 2, "disagree": 1}, "on_each_pair's_order": {"agree": 3, "disagree": 0}, "mean_difference": 0.0167, "mean_absolute_difference_as_percent_of_the_mean_size": 15.1, "mean_absolute_difference_in_changes_between_members_as_percent_of_their_mean_size": 22.9}, "CCSD(T) against ωB97M-V": {"on_each_member's_sign": {"agree": 3, "disagree": 0}, "on_each_pair's_order": {"agree": 3, "disagree": 0}, "mean_difference": -0.0467, "mean_absolute_difference_as_percent_of_the_mean_size": 5.4, "mean_absolute_difference_in_changes_between_members_as_percent_of_their_mean_size": 4.9}}}, {"quantity": "the threshold at 0 K of dissociative ionisation, in eV", "methods_and_checks": ["A threshold is the least energy that an electron has to bring for the parts at rest, with no barrier or resonance calculated, and a negative one means that the step gives out energy. Single points in PySCF, in a triple-zeta basis with diffuse functions (quadruple zeta for CCSD(T)), on ωB97X-D3(BJ) structures, with a shared spin–orbit shift and, unless the value is vertical, zero-point energy. A member may never have been made. Each ion has the lowest form that any start reached. Other isomers weren't searched for, and may lie lower. The check that follows covers only the members that are marked as within it. On 16 measured thresholds of dissociative ionisation (of halomethanes, three hydrides and three carbonyls), ωB97M-V is off by a mean of 0.25 eV (2.1%), which passes the limit of 3% that was set beforehand, as do its trends."], "members": [{"member": "e⁻ + BBr → B⁺ + Br + 2 e⁻", "ωB97M-V": 12.62, "PBE0-D3(BJ)": 13.05, "r²SCAN-D4": 13.2, "B2GP-PLYP-D3(BJ)": 12.73, "CCSD(T)": 12.55}, {"member": "e⁻ + BMeBr → BMe⁺ + Br + 2 e⁻", "ωB97M-V": 11.91, "PBE0-D3(BJ)": 12.14, "r²SCAN-D4": 12.12, "B2GP-PLYP-D3(BJ)": 11.95, "CCSD(T)": 12.01}, {"member": "e⁻ + BMe2Br → BMe2⁺ + Br + 2 e⁻", "ωB97M-V": 10.42, "PBE0-D3(BJ)": 10.59, "r²SCAN-D4": 10.57, "B2GP-PLYP-D3(BJ)": 10.5, "CCSD(T)": 10.6}], "agreement": {"margin": 0.05, "all methods": {"on_each_member's_sign": {"agree": 3, "disagree": 0}, "on_each_pair's_order": {"agree": 3, "disagree": 0}}, "PBE0-D3(BJ) against ωB97M-V": {"on_each_member's_sign": {"agree": 3, "disagree": 0}, "on_each_pair's_order": {"agree": 3, "disagree": 0}, "mean_difference": 0.277, "mean_absolute_difference_as_percent_of_the_mean_size": 2.4, "mean_absolute_difference_in_changes_between_members_as_percent_of_their_mean_size": 11.8}, "r²SCAN-D4 against ωB97M-V": {"on_each_member's_sign": {"agree": 3, "disagree": 0}, "on_each_pair's_order": {"agree": 3, "disagree": 0}, "mean_difference": 0.313, "mean_absolute_difference_as_percent_of_the_mean_size": 2.7, "mean_absolute_difference_in_changes_between_members_as_percent_of_their_mean_size": 19.5}, "B2GP-PLYP-D3(BJ) against ωB97M-V": {"on_each_member's_sign": {"agree": 3, "disagree": 0}, "on_each_pair's_order": {"agree": 3, "disagree": 0}, "mean_difference": 0.0767, "mean_absolute_difference_as_percent_of_the_mean_size": 0.7, "mean_absolute_difference_in_changes_between_members_as_percent_of_their_mean_size": 3.2}, "CCSD(T) against ωB97M-V": {"on_each_member's_sign": {"agree": 3, "disagree": 0}, "on_each_pair's_order": {"agree": 3, "disagree": 0}, "mean_difference": 0.07, "mean_absolute_difference_as_percent_of_the_mean_size": 1.0, "mean_absolute_difference_in_changes_between_members_as_percent_of_their_mean_size": 11.4}}}, {"quantity": "the threshold at 0 K of dissociative attachment, with the electron on what remains, in eV", "methods_and_checks": ["A threshold is the least energy that an electron has to bring for the parts at rest, with no barrier or resonance calculated, and a negative one means that the step gives out energy. Single points in PySCF, in a triple-zeta basis with diffuse functions (quadruple zeta for CCSD(T)), on ωB97X-D3(BJ) structures, with a shared spin–orbit shift and, unless the value is vertical, zero-point energy. A member may never have been made. Each ion has the lowest form that any start reached. Other isomers weren't searched for, and may lie lower. Thresholds of attachment aren't checked against measurements."], "members": [{"member": "e⁻ + BBr → B⁻ + Br", "ωB97M-V": 4.05, "PBE0-D3(BJ)": 3.95, "r²SCAN-D4": 3.87, "B2GP-PLYP-D3(BJ)": 4.04, "CCSD(T)": 4.07}, {"member": "e⁻ + BMe2Br → BMe2⁻ + Br", "ωB97M-V": 4.5, "PBE0-D3(BJ)": 4.62, "r²SCAN-D4": 4.62, "B2GP-PLYP-D3(BJ)": 4.54, "CCSD(T)": 4.37}], "agreement": {"margin": 0.05, "all methods": {"on_each_member's_sign": {"agree": 2, "disagree": 0}, "on_each_pair's_order": {"agree": 1, "disagree": 0}}, "PBE0-D3(BJ) against ωB97M-V": {"on_each_member's_sign": {"agree": 2, "disagree": 0}, "on_each_pair's_order": {"agree": 1, "disagree": 0}, "mean_difference": 0.01, "mean_absolute_difference_as_percent_of_the_mean_size": 2.6, "mean_absolute_difference_in_changes_between_members_as_percent_of_their_mean_size": 48.9}, "r²SCAN-D4 against ωB97M-V": {"on_each_member's_sign": {"agree": 2, "disagree": 0}, "on_each_pair's_order": {"agree": 1, "disagree": 0}, "mean_difference": -0.03, "mean_absolute_difference_as_percent_of_the_mean_size": 3.5, "mean_absolute_difference_in_changes_between_members_as_percent_of_their_mean_size": 66.7}, "B2GP-PLYP-D3(BJ) against ωB97M-V": {"on_each_member's_sign": {"agree": 2, "disagree": 0}, "on_each_pair's_order": {"agree": 1, "disagree": 0}, "mean_difference": 0.015, "mean_absolute_difference_as_percent_of_the_mean_size": 0.6, "mean_absolute_difference_in_changes_between_members_as_percent_of_their_mean_size": 11.1}, "CCSD(T) against ωB97M-V": {"on_each_member's_sign": {"agree": 2, "disagree": 0}, "on_each_pair's_order": {"agree": 1, "disagree": 0}, "mean_difference": -0.055, "mean_absolute_difference_as_percent_of_the_mean_size": 1.8, "mean_absolute_difference_in_changes_between_members_as_percent_of_their_mean_size": 33.3}}}]}